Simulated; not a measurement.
{"formula": "Na5Hf2F13", "space_group": "C2/m", "property": "effective masses", "method": {"name": "r²SCAN without spin–orbit coupling or phonons, as the bare bands' conductivity masses, averaged over each edge's carriers at 300 K", "program": "The DFT code and BoltzTraP2 26.3.1", "known_error": "We have no test on bands as narrow as its holes', whose masses depend strongly on the functional, and whose real carriers often hop as small polarons, while in our tests the electrons' masses of 12 semiconductors were 8% off HSE06's."}, "notes": ["A carrier's mass is the harmonic mean over directions.", "The distance to the next band is the least at one k-point, among the states within 0.1 eV of the edge.", "Values are capped at 50 mₑ. A heavier mass is only rough, and the interpolation's noise can make it far too light.", "Coordinates of k are in the reciprocal axes of the conventional cell.", "The remaining notes are on the crystal's structure and ground state.", "The gap of a halide in r²SCAN is typically 25 to 35% too narrow, by our tests."], "values": {"electron_mass_mₑ": 0.69, "electron_masses_by_direction_mₑ": {"along b": 0.67, "at 11° from c": 0.68, "at 11° from the normal to the bc plane": 0.74}, "electron_density_of_states_mass_mₑ": 0.66, "effective_density_of_conduction_states_at_300_K_per_cm3": 1.4e+19, "conduction_bottom_at": "Γ", "distance_to_the_next_conduction_band_eV": 0.12, "hole_mass_mₑ": 6.3, "hole_masses_by_direction_mₑ": {"along b": 2.2, "at 18° from c": "over 50", "at 18° from the normal to the bc plane": "over 50"}, "hole_density_of_states_mass_mₑ": 15, "effective_density_of_valence_states_at_300_K_per_cm3": 1.5e+21, "valence_top_at": "near k = (0.53, 0, −0.47)", "distance_to_the_next_valence_band_eV": 0.0}, "structure": {"cell": {"a": 11.526, "b": 5.476, "c": 8.376, "beta": 97.25}, "sites": [["Na", "2a", 0, 0, 0], ["Na", "4i", 0.164, 0, 0.4278], ["Na", "4i", 0.2777, 0, 0.8456], ["Hf", "4i", 0.4268, 0, 0.2558], ["F", "2d", 0, 0.5, 0.5], ["F", "8j", 0.0619, 0.2618, 0.2498], ["F", "8j", 0.1337, 0.2741, 0.9303], ["F", "8j", 0.1814, 0.2624, 0.6429]], "relaxed_in": "r²SCAN", "starting_structure": "a measured one from the Crystallography Open Database"}, "ground_state": {"method": "r²SCAN", "program": "dft", "energy_above_hull_meV_per_atom": 0, "magnetic_order": "none"}, "notes_on_the_results": {"notes": ["Holes, whose edge lies at a point near k = (0.53, 0, −0.47): 2.24 mₑ along b, 54 at 18° from c and 83 at 18° from the normal to the bc plane, with a harmonic mean of 6.30. Their density-of-states mass, with all bands and valleys, is 15.0 mₑ. At the edge's own wavevector, the next band lies 0.03 eV lower. Among the states within 0.1 eV of the edge, that vertical distance falls to zero."]}, "run_times": {"this_property": ["r²SCAN single point with band energies, 5 runs (20 atoms, 36 k-points): from 9 s (bands at 58 k-points) to 25 s (bands at 320 k-points) on 16 vCPUs (AMD EPYC), summing to 76 s.", "r²SCAN single point with band energies (20 atoms, 36 k-points, bands at 1 k-point): 11 s on 4 vCPUs (AMD EPYC).", "BoltzTraP2, band interpolation and Boltzmann transport (20 atoms, 12 bands, 349 irreducible k-points): 7 s on 4 vCPUs (Intel Xeon).", "Together these used 21 vCPU-minutes."]}}